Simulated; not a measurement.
{"formula": "SrTeO3", "space_group": "R-3", "property": "effective masses", "method": {"name": "r²SCAN+rVV10 without spin–orbit coupling or phonons, as the bare bands' conductivity masses, averaged over each edge's carriers at 300 K", "program": "The DFT code and BoltzTraP2 26.3.1", "known_error": "In our tests against HSE06 with spin–orbit coupling, r²SCAN's mean masses were 8% off for the electrons of 12 semiconductors and 13% off for the holes of nine, which were mostly too light."}, "notes": ["A carrier's mass is the harmonic mean over directions.", "The distance to the next band is the least at one k-point, among the states within 0.1 eV of the edge.", "Coordinates of k are in the reciprocal axes of the conventional cell.", "The remaining notes are on the crystal's structure and ground state.", "The gap in r²SCAN+rVV10 is typically 20 to 30% too narrow, by our tests."], "caution": "The crystal's structure or ground state is in some doubt; see the notes after the results.", "values": {"electron_mass_mₑ": 1.7, "electron_masses_by_direction_mₑ": {"in the ab plane": 1.3, "along c": 4.1}, "electron_density_of_states_mass_mₑ": 6.7, "effective_density_of_conduction_states_at_300_K_per_cm3": 4.3e+20, "conduction_bottom_at": "near k = (0.6, −0.24, 0.01)", "distance_to_the_next_conduction_band_eV": 0.25, "hole_mass_mₑ": 1.4, "hole_masses_by_direction_mₑ": {"in the ab plane": 2.2, "along c": 0.82}, "hole_density_of_states_mass_mₑ": 1.5, "effective_density_of_valence_states_at_300_K_per_cm3": 4.6e+19, "valence_top_at": "zone-boundary point k = (0, 0, 1.5)", "distance_to_the_next_valence_band_eV": 0.87}, "structure": {"cell": {"a": 5.894, "c": 18.26}, "sites": [["Sr", "6c", 0, 0, 0.1612], ["Te", "6c", 0, 0, 0.3817], ["O", "18f", 0.01, 0.2898, 0.4277]], "relaxed_in": "r²SCAN+rVV10", "starting_structure": "a calculated one from the Open Quantum Materials Database"}, "ground_state": {"method": "r²SCAN+rVV10", "program": "dft", "energy_above_hull_meV_per_atom": 108, "magnetic_order": "none"}, "notes_on_the_results": {"notes": ["The remaining notes are on the crystal's structure and ground state.", "The crystal lies 108 meV per atom above another structure of this formula, one from the Materials Project in space group P2_1/c."]}, "run_times": {"this_property": ["r²SCAN+rVV10 single point with band energies, 2 runs (10 atoms, 4×4×4 k-mesh): 4 s (bands at 1 k-point) and 22 s (bands at 56 k-points) on 4 vCPUs (Intel Xeon).", "r²SCAN+rVV10 single point with band energies, 4 runs (10 atoms, 4×4×4 k-mesh): from 4 s (bands at 294 k-points) to 9 s (bands at 320 k-points) on 16 vCPUs, summing to 22 s.", "BoltzTraP2, band interpolation and Boltzmann transport (10 atoms, 3 bands, 582 irreducible k-points): 8 s on 4 vCPUs (AMD EPYC).", "Together these used 8.1 vCPU-minutes."]}}